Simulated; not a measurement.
{"formula": "RaCr(AsO4)2", "space_group": "C2/m", "property": "altermagnetism and spin splitting", "method": {"name": "r²SCAN+U (U = 1 eV on Cr)", "program": "dft", "known_error": "Its classing of a given order agreed with a second analysis for all 137 antiferromagnets in our tests, so it is as sure as the calculated order and structure."}, "notes": ["These values belong to the calculated collinear order, which may well not be the real one, and another order would have others.", "In the calculated order, spins are opposed in half of the Cr–Cr pairs at 4.88 Å and in all at 5.40 Å. The real crystal's pattern can be another.", "The values leave out spin–orbit coupling.", "The remaining notes are on the crystal's structure and ground state.", "Nearly all the compounds of Ra from which the hull is built are copies of like elements' compounds, so a missing competing phase is likelier than usual.", "r²SCAN+U can choose the wrong magnetic order, or give one to a crystal that really has none."], "structure": {"cell": {"a": 8.129, "b": 5.399, "c": 8.012, "beta": 95.72}, "sites": [["Ra", "2a", 0, 0, 0], ["Cr", "2c", 0, 0, 0.5], ["As", "4i", 0.3761, 0, 0.693], ["O", "4i", 0.2278, 0, 0.5269], ["O", "4i", 0.3179, 0, 0.8862], ["O", "8j", 0.0041, 0.2449, 0.3234]], "relaxed_in": "r²SCAN+U (U = 1 eV on Cr)", "starting_structure": "a guess, made by putting other elements into another crystal's structure, with its cell estimated from like compounds, by learned potentials and a fit to DFT's volumes"}, "values": {"is_altermagnet": false, "largest_spin_moment_within_a_sphere_μB": 1.73}, "ground_state": {"method": "r²SCAN+U", "program": "dft", "energy_above_hull_meV_per_atom": 22, "magnetic_order": "antiferromagnetic"}, "notes_on_the_results": {"notes": ["It isn't an altermagnet, since a translation takes one spin's atoms to the other's, which makes the two spins' bands the same at every k-point. None of the orders that were searched is one.", "The remaining notes are on the crystal's structure and ground state.", "In our tests on oxides of tetravalent or pentavalent Cr, so narrow a gap in r²SCAN with a U was typically a quarter of HSE06's. So it may be several times too narrow, though the only one that we could set against measurement was too wide."]}}